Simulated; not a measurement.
{"series": "The ions of TiCl₃₋ₙ(OH)ₙ, in the gas", "what_changes": "the number of Cl ligands that OH replaces, n", "about": "These values are gathered from the members' own records, and the series may have further members that aren't given here. A pair of members is compared in the methods that have both. The methods disagree on it if two put it in opposite orders, each by more than any stated margin, and it's otherwise too close to tell if one is within that margin. Signs are counted likewise. A percentage is null where the mean size is within the margin. Agreement between methods doesn't show that they're right.", "quantities": [{"quantity": "the vertical ionisation energy, in eV", "methods_and_checks": ["Single points in PySCF, in a triple-zeta basis with diffuse functions (quadruple zeta for CCSD(T)), on ωB97X-D3(BJ) structures, with a shared spin–orbit shift and, unless the value is vertical, zero-point energy. A member may never have been made. The check that follows covers only the members that are marked as within it. On 24 measured vertical ionisation energies of transition metals' compounds (d⁰ and d¹⁰ halides and oxides, metallocenes and two carbonyls), ωB97M-V is off by a mean of 0.22 eV (2.3%), which passes the limit of 5% that was set beforehand, as do its trends."], "members": [{"member": "TiCl3", "note": "It's within the check. CCSD(T) is unsure, since its triples move it by 0.82 eV for this value.", "ωB97M-V": 9.45, "PBE0-D3(BJ)": 9.24, "r²SCAN-D4": 8.87, "B2GP-PLYP-D3(BJ)": 8.96, "CCSD(T)": 9.1}, {"member": "TiCl2(OH)", "note": "CCSD(T) is unsure, since its triples move it by 0.74 eV for this value.", "ωB97M-V": 8.97, "PBE0-D3(BJ)": 8.79, "r²SCAN-D4": 8.44, "B2GP-PLYP-D3(BJ)": 8.59, "CCSD(T)": 8.7}, {"member": "TiCl(OH)2", "note": "CCSD(T) is unsure, since its triples move it by 0.66 eV for this value.", "ωB97M-V": 8.41, "PBE0-D3(BJ)": 8.27, "r²SCAN-D4": 7.94, "B2GP-PLYP-D3(BJ)": 8.1, "CCSD(T)": 8.2}, {"member": "Ti(OH)3", "ωB97M-V": 7.77, "PBE0-D3(BJ)": 7.67, "r²SCAN-D4": 7.37, "B2GP-PLYP-D3(BJ)": 7.52, "CCSD(T)": 7.61}], "agreement": {"margin": 0.05, "all methods": {"on_each_member's_sign": {"agree": 4, "disagree": 0}, "on_each_pair's_order": {"agree": 6, "disagree": 0}}, "PBE0-D3(BJ) against ωB97M-V": {"on_each_member's_sign": {"agree": 4, "disagree": 0}, "on_each_pair's_order": {"agree": 6, "disagree": 0}, "mean_difference": -0.158, "mean_absolute_difference_as_percent_of_the_mean_size": 1.8, "mean_absolute_difference_in_changes_between_members_as_percent_of_their_mean_size": 6.6}, "r²SCAN-D4 against ωB97M-V": {"on_each_member's_sign": {"agree": 4, "disagree": 0}, "on_each_pair's_order": {"agree": 6, "disagree": 0}, "mean_difference": -0.495, "mean_absolute_difference_as_percent_of_the_mean_size": 5.7, "mean_absolute_difference_in_changes_between_members_as_percent_of_their_mean_size": 10.7}, "B2GP-PLYP-D3(BJ) against ωB97M-V": {"on_each_member's_sign": {"agree": 4, "disagree": 0}, "on_each_pair's_order": {"agree": 6, "disagree": 0}, "mean_difference": -0.357, "mean_absolute_difference_as_percent_of_the_mean_size": 4.1, "mean_absolute_difference_in_changes_between_members_as_percent_of_their_mean_size": 14.1}, "CCSD(T) against ωB97M-V": {"on_each_member's_sign": {"agree": 4, "disagree": 0}, "on_each_pair's_order": {"agree": 6, "disagree": 0}, "mean_difference": -0.248, "mean_absolute_difference_as_percent_of_the_mean_size": 2.9, "mean_absolute_difference_in_changes_between_members_as_percent_of_their_mean_size": 11.3}}}, {"quantity": "the adiabatic ionisation energy, in eV", "methods_and_checks": ["Single points in PySCF, in a triple-zeta basis with diffuse functions (quadruple zeta for CCSD(T)), on ωB97X-D3(BJ) structures, with a shared spin–orbit shift and, unless the value is vertical, zero-point energy. A member may never have been made. Each ion has the lowest form that any start reached. Other isomers weren't searched for, and may lie lower. The check that follows covers only the members that are marked as within it. On 23 measured adiabatic ionisation energies of transition metals' compounds (small oxides, carbonyls, Cp compounds and three monofluorides), ωB97M-V is off by a mean of 0.22 eV (2.9%), which passes the limit of 5% that was set beforehand, as do its trends."], "members": [{"member": "TiCl3", "note": "CCSD(T) is unsure, since its triples move it by 0.73 eV for this value.", "ωB97M-V": 9.18, "PBE0-D3(BJ)": 8.98, "r²SCAN-D4": 8.67, "B2GP-PLYP-D3(BJ)": 8.76, "CCSD(T)": 8.86}, {"member": "TiCl2(OH)", "note": "CCSD(T) is unsure, since its triples move it by 0.64 eV for this value.", "ωB97M-V": 8.68, "PBE0-D3(BJ)": 8.5, "r²SCAN-D4": 8.21, "B2GP-PLYP-D3(BJ)": 8.36, "CCSD(T)": 8.45}, {"member": "TiCl(OH)2", "ωB97M-V": 8.09, "PBE0-D3(BJ)": 7.94, "r²SCAN-D4": 7.69, "B2GP-PLYP-D3(BJ)": 7.85, "CCSD(T)": 7.93}, {"member": "Ti(OH)3", "ωB97M-V": 7.46, "PBE0-D3(BJ)": 7.34, "r²SCAN-D4": 7.13, "B2GP-PLYP-D3(BJ)": 7.28, "CCSD(T)": 7.37}], "agreement": {"margin": 0.05, "all methods": {"on_each_member's_sign": {"agree": 4, "disagree": 0}, "on_each_pair's_order": {"agree": 6, "disagree": 0}}, "PBE0-D3(BJ) against ωB97M-V": {"on_each_member's_sign": {"agree": 4, "disagree": 0}, "on_each_pair's_order": {"agree": 6, "disagree": 0}, "mean_difference": -0.162, "mean_absolute_difference_as_percent_of_the_mean_size": 1.9, "mean_absolute_difference_in_changes_between_members_as_percent_of_their_mean_size": 4.7}, "r²SCAN-D4 against ωB97M-V": {"on_each_member's_sign": {"agree": 4, "disagree": 0}, "on_each_pair's_order": {"agree": 6, "disagree": 0}, "mean_difference": -0.427, "mean_absolute_difference_as_percent_of_the_mean_size": 5.1, "mean_absolute_difference_in_changes_between_members_as_percent_of_their_mean_size": 10.6}, "B2GP-PLYP-D3(BJ) against ωB97M-V": {"on_each_member's_sign": {"agree": 4, "disagree": 0}, "on_each_pair's_order": {"agree": 6, "disagree": 0}, "mean_difference": -0.29, "mean_absolute_difference_as_percent_of_the_mean_size": 3.5, "mean_absolute_difference_in_changes_between_members_as_percent_of_their_mean_size": 13.9}, "CCSD(T) against ωB97M-V": {"on_each_member's_sign": {"agree": 4, "disagree": 0}, "on_each_pair's_order": {"agree": 6, "disagree": 0}, "mean_difference": -0.2, "mean_absolute_difference_as_percent_of_the_mean_size": 2.4, "mean_absolute_difference_in_changes_between_members_as_percent_of_their_mean_size": 13.2}}}, {"quantity": "the adiabatic electron affinity, in eV", "methods_and_checks": ["Single points in PySCF, in a triple-zeta basis with diffuse functions (quadruple zeta for CCSD(T)), on ωB97X-D3(BJ) structures, with a shared spin–orbit shift and, unless the value is vertical, zero-point energy. A member may never have been made. Each ion has the lowest form that any start reached. Other isomers weren't searched for, and may lie lower. The check that follows covers only the members that are marked as within it. On 36 measured adiabatic electron affinities of transition metals' compounds (mostly oxides and carbonyls, with only two halides), ωB97M-V is off by a mean of 0.20 eV (9.8%), which passes the limit of 12% that was set beforehand, as do its trends."], "members": [{"member": "TiCl3", "ωB97M-V": 2.18, "PBE0-D3(BJ)": 2.04, "r²SCAN-D4": 1.84, "B2GP-PLYP-D3(BJ)": 2.0, "CCSD(T)": 1.96}, {"member": "TiCl2(OH)", "note": "TiCl2(OH)⁻ keeps 1 imaginary mode, of up to 96i cm⁻¹, which pushing the atoms that way didn't remove.", "ωB97M-V": 1.45, "PBE0-D3(BJ)": 1.36, "r²SCAN-D4": 1.2, "B2GP-PLYP-D3(BJ)": 1.32, "CCSD(T)": 1.28}, {"member": "TiCl(OH)2", "note": "The singlet of TiCl(OH)2⁻ lies too close to its triplet to be sure of its spin.", "ωB97M-V": 0.67, "PBE0-D3(BJ)": 0.66, "r²SCAN-D4": 0.55, "B2GP-PLYP-D3(BJ)": 0.58, "CCSD(T)": 0.55}, {"member": "Ti(OH)3", "ωB97M-V": 0.18, "PBE0-D3(BJ)": 0.06, "r²SCAN-D4": 0.12, "B2GP-PLYP-D3(BJ)": 0.18, "CCSD(T)": 0.3}], "agreement": {"margin": 0.05, "all methods": {"on_each_member's_sign": {"agree": 4, "disagree": 0}, "on_each_pair's_order": {"agree": 6, "disagree": 0}}, "PBE0-D3(BJ) against ωB97M-V": {"on_each_member's_sign": {"agree": 4, "disagree": 0}, "on_each_pair's_order": {"agree": 6, "disagree": 0}, "mean_difference": -0.09, "mean_absolute_difference_as_percent_of_the_mean_size": 8.0, "mean_absolute_difference_in_changes_between_members_as_percent_of_their_mean_size": 6.2}, "r²SCAN-D4 against ωB97M-V": {"on_each_member's_sign": {"agree": 4, "disagree": 0}, "on_each_pair's_order": {"agree": 6, "disagree": 0}, "mean_difference": -0.193, "mean_absolute_difference_as_percent_of_the_mean_size": 17.2, "mean_absolute_difference_in_changes_between_members_as_percent_of_their_mean_size": 14.3}, "B2GP-PLYP-D3(BJ) against ωB97M-V": {"on_each_member's_sign": {"agree": 4, "disagree": 0}, "on_each_pair's_order": {"agree": 6, "disagree": 0}, "mean_difference": -0.1, "mean_absolute_difference_as_percent_of_the_mean_size": 8.9, "mean_absolute_difference_in_changes_between_members_as_percent_of_their_mean_size": 8.6}, "CCSD(T) against ωB97M-V": {"on_each_member's_sign": {"agree": 4, "disagree": 0}, "on_each_pair's_order": {"agree": 6, "disagree": 0}, "mean_difference": -0.0975, "mean_absolute_difference_as_percent_of_the_mean_size": 14.1, "mean_absolute_difference_in_changes_between_members_as_percent_of_their_mean_size": 15.8}}}, {"quantity": "the peak of the total cross section for ionisation by electrons, in Å²", "methods_and_checks": ["The binary-encounter-Bethe (BEB) model, on PySCF's Hartree–Fock orbitals with its threshold moved to DFT's ionisation energy, or on G₀W₀'s levels from ωB97X-D3(BJ). Both have core potentials beyond Ne. On 1 measured peak cross section of a transition metal's compound, BEB on Hartree–Fock's levels is off by 0.30 Å² (2.0%), but that is too few to judge."], "members": [{"member": "TiCl3", "BEB on Hartree–Fock's levels": 12.0, "BEB on G₀W₀'s levels": 13.5}, {"member": "TiCl2(OH)", "BEB on Hartree–Fock's levels": 11.0, "BEB on G₀W₀'s levels": 12.5}, {"member": "TiCl(OH)2", "BEB on Hartree–Fock's levels": 9.91, "BEB on G₀W₀'s levels": 11.4}, {"member": "Ti(OH)3", "BEB on Hartree–Fock's levels": 8.73, "BEB on G₀W₀'s levels": 10.3}], "agreement": {"BEB on G₀W₀'s levels against BEB on Hartree–Fock's levels": {"on_each_member's_sign": {"agree": 4, "disagree": 0}, "on_each_pair's_order": {"agree": 6, "disagree": 0}, "mean_difference": 1.52, "mean_absolute_difference_as_percent_of_the_mean_size": 14.6, "mean_absolute_difference_in_changes_between_members_as_percent_of_their_mean_size": 2.2}}}, {"quantity": "the mean static electronic polarisability, in Å³", "methods_and_checks": ["ωB97M-V without its VV10 term, in PySCF, with all electrons in x2c-TZVPPall and diffuse functions. The polarisability is the electronic part alone, from the dipole in small static fields. The check that follows covers only the members that are marked as within it. On 16 measured polarisabilities (of hydrides, halides, three metallocenes and OsO4), ωB97M-V is off by a mean of 0.31 Å³ (3.6%), which passes the limit of 6% that was set beforehand, as do its trends."], "members": [{"member": "TiCl3", "ωB97M-V": 11.4}, {"member": "TiCl2(OH)", "ωB97M-V": 9.96}, {"member": "TiCl(OH)2", "ωB97M-V": 8.57}, {"member": "Ti(OH)3", "ωB97M-V": 7.26}]}]}